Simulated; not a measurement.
{"formula": "Sr2PdP2", "space_group": "C2/m", "property": "orbital make-up of the electronic states", "method": {"name": "r²SCAN, with Löwdin's projections of the states", "program": "our DFT code", "known_error": "In our tests on 61 crystals, our DFT code and VASP agreed within 0.05 eV on a centre and 1 point on a share nine times in ten, but another choice of orbitals often changes a share by 10 to 60% of itself, and typically moves a centre by 0.1 eV, or by 0.3 for an early metal's d and 0.7 for a metal's p."}, "notes": ["Our DFT code projects the states on free atoms' orbitals, made orthogonal by Löwdin's method, and our own script averages over energy, so counts and shares are approximate.", "A shell's centre is the mean energy of the middle 80% of its filled states, over all its element's atoms, and its marks are the means around their 10% and 90% points. Its count includes its share of the bonds, so a formally empty shell has one too.", "Energies are from the Fermi level, and states are counted down to −12 eV, or −17 for P 3p. A shell may have gaps between its marks, so its centre is a mean and needn't be a level. Weight in a distant band can pull a mark far out, and the centre too.", "Densities of states are of both spins, and are converged to about 5%, except beside narrow peaks and in dips. Those at the Fermi level are averaged over about 0.1 eV, so beside a steep edge they take in its tail.", "The rest of the states lies in shells that aren't named, such as most elements' outer s, or in no orbital, as between the atoms. Most metals' empty p shells aren't projected on, so their neighbours' counts and shares take in part of that weight.", "The empty d shell of Sr is projected on for the shares, and not for the counts.", "The d shell of Sr is wide enough to take in part of the neighbours' states, so its weight at the Fermi level can be too high."], "structure": {"cell": {"a": 11.371, "b": 4.099, "c": 10.854, "beta": 109.64}, "sites": [["Sr", "4i", 0.0878, 0, 0.404], ["Sr", "4i", 0.2989, 0, 0.8559], ["Pd", "4i", 0.4292, 0, 0.1761], ["P", "4i", 0.0362, 0, 0.9165], ["P", "4i", 0.3443, 0, 0.354]], "relaxed_in": "r²SCAN", "starting_structure": "a calculated one from the Alexandria database"}, "values": {"filled_shells": {"Pd 4d": {"electrons_per_atom": 9.4, "centre_eV": -3.26, "lower_mark_eV": -4.7, "upper_mark_eV": -1.5}, "P 3p": {"electrons_per_atom": 4.3, "centre_eV": -2.41, "lower_mark_eV": -5.1, "upper_mark_eV": -0.6}}, "states_at_the_fermi_level_per_eV_per_atom": 0.36, "mean_states_per_eV_per_atom_in_ranges_from_the_fermi_level": {"−1.5 to 0 eV": 0.64, "−0.3 to 0 eV": 0.37, "0 to 0.3 eV": 0.34, "0 to 1.5 eV": 0.2}, "shares_at_the_fermi_level_percent": {"P 3p": 49, "Pd 4d": 23, "Sr 4d": 22, "the rest": 6}, "states_at_the_fermi_level_per_eV_per_atom_of_its_element": {"Sr 4d": 0.2, "Pd 4d": 0.41, "P 3p": 0.44}}, "ground_state": {"method": "r²SCAN", "program": "our DFT code", "energy_above_hull_meV_per_atom": 44, "magnetic_order": "none"}, "notes_on_the_results": {"notes": ["Within 1.5 eV of the Fermi level the density of states, per eV and atom and averaged over about 0.1 eV, is highest (1.06) at the lower end of that range. Within 1.5 eV of the Fermi level it is lowest (0.049) at +0.70 eV."]}, "run_times": {"this_property": ["Our DFT code, r²SCAN single point with density of states, 2 runs (10 atoms, 10×10×10 k-mesh, 18×18×18 k-mesh for the density of states): 2.2 to 2.5 min each on 16 vCPUs (AMD EPYC).", "Of these, the runs added for the analysis of the shells (methods run: r²SCAN) used 39 vCPU-minutes.", "Of these, the runs added for the analysis of the Fermi level (methods run: r²SCAN) used 36 vCPU-minutes.", "A calculation may also rest on runs that weren't added for it."]}}